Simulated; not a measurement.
{"formula": "LiSr2ReO6", "space_group": "Fm-3m", "property": "band gap", "method": {"name": "HSE06, without phonons or spin–orbit coupling, but for the values that name the coupling", "program": "dft", "known_error": "In our tests on 25 oxides of early transition metals to which it gave 2 to 4 eV, HSE06 missed the measured gap, mostly an edge of absorption, by 0.4 eV on average, and was usually too wide."}, "notes": ["The change that spin–orbit coupling makes to the gap is from HSE06 made self-consistent with it.", "The remaining notes are on the crystal's structure and ground state.", "A real form can lie above another if it is made at high pressure or temperature. DFT can also misrank two forms, as r²SCAN puts rutile above anatase, and hcp Co above bcc."], "caution": "The crystal's structure or ground state is in some doubt; see the notes after the results.", "values": {"band_gap_eV": 3.07, "gap_type": "indirect", "valence_top_at": "Γ", "conduction_bottom_at": "X", "least_direct_gap_eV": 3.15, "least_direct_gap_at": "X", "band_gap_with_spin_orbit_eV": 3.05, "least_direct_gap_with_spin_orbit_eV": 3.13}, "structure": {"cell": {"a": 7.848}, "sites": [["Li", "4a", 0, 0, 0], ["Sr", "8c", 0.25, 0.25, 0.25], ["Re", "4b", 0.5, 0.5, 0.5], ["O", "24e", 0.2618, 0, 0]], "relaxed_in": "r²SCAN", "starting_structure": "a calculated one from the Materials Project"}, "ground_state": {"method": "r²SCAN", "program": "dft", "energy_above_hull_meV_per_atom": 7, "band_gap_eV": 2.13, "band_gap_with_spin_orbit_eV": 2.1, "magnetic_order": "none"}, "notes_on_the_results": {"notes": ["The remaining notes are on the crystal's structure and ground state.", "The crystal lies 7 meV per atom above another structure of this formula, one from the Materials Project in space group I4/m."]}, "run_times": {"this_property": ["HSE06 single point (10 atoms, 4×4×4 k-mesh): 10 s on 16 vCPUs (AMD EPYC).", "HSE06 single point with band energies (10 atoms, 3×3×3 k-mesh, bands at 1 k-point): 8 s on 16 vCPUs (AMD EPYC).", "HSE06+SOC single point with band energies (10 atoms, 3×3×3 k-mesh, bands at 1 k-point): 51 s on 16 vCPUs (AMD EPYC).", "Together these used 18 vCPU-minutes."]}}